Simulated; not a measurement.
{"formula": "K3AlF6", "space_group": "I4/m", "property": "relaxed structure and ground state", "method": {"name": "PBEsol", "program": "dft", "in_general": "The crystal is relaxed with density functional theory in a plane-wave PAW code, using PBEsol, a GGA functional, with spin. DFT starts from a learned potential's guess (PET-MAD or PET-OMat) where that lies near the starting structure, and from the starting structure too where the guess goes far. A few collinear magnetic orders are tried wherever a moment survives, and the relaxation keeps the starting symmetry unless such an order lowers it. All this is at 0 K, for perfectly ordered crystals, without zero-point energy, spin–orbit coupling, a Hubbard U or long-range dispersion forces.", "caveats": ["This is β-K₃AlF₆, which is stable only when hot. The form at room temperature is a far larger superstructure, with other rotations of the AlF₆ octahedra."]}, "structure": {"cell": {"a": 13.295, "c": 8.584}, "sites": [["K", "2a", 0, 0, 0], ["K", "4d", 0, 0.5, 0.25], ["K", "8h", 0.237, 0.4099, 0], ["K", "16i", 0.1027, 0.2191, 0.2293], ["Al", "2b", 0, 0, 0.5], ["Al", "8h", 0.0928, 0.6967, 0], ["F", "4e", 0, 0, 0.2903], ["F", "8h", 0.0339, 0.3579, 0], ["F", "8h", 0.0345, 0.8191, 0], ["F", "8h", 0.1475, 0.5736, 0], ["F", "8h", 0.2177, 0.7557, 0], ["F", "8h", 0.3764, 0.5629, 0], ["F", "16i", 0.0941, 0.698, 0.2132]], "relaxed_in": "PBEsol", "starting_structure": "a calculated one from the Materials Project", "before_relaxation": {"space_group": "I4/m", "cell": {"a": 13.239, "c": 8.56}, "sites": [["K", "2a", 0, 0, 0], ["K", "4d", 0, 0.5, 0.25], ["K", "8h", 0.2368, 0.412, 0], ["K", "16i", 0.1064, 0.2148, 0.226], ["Al", "2b", 0, 0, 0.5], ["Al", "8h", 0.0927, 0.6957, 0], ["F", "4e", 0, 0, 0.2902], ["F", "8h", 0.0385, 0.3467, 0], ["F", "8h", 0.0479, 0.8236, 0], ["F", "8h", 0.1353, 0.5682, 0], ["F", "8h", 0.2222, 0.7432, 0], ["F", "8h", 0.3762, 0.5618, 0], ["F", "16i", 0.0942, 0.6976, 0.2126]]}}, "values": {"volume_Å3_per_atom": 15.17, "density_g_per_cm3": 2.83, "formation_energy_eV_per_atom": -3.178, "band_gap_eV": 6.59, "least_direct_gap_eV": 6.59, "magnetic_order": "none"}, "notes_on_the_results": {"notes": ["Relaxed K₃AlF₆: space group I4/m, 50 atoms in the primitive cell, 15.17 Å³ per atom, 2.83 g/cm³", "Neighbours: K1 has 6 F (4 at 2.45 and 2 at 2.49 Å) [KF₆ octahedron]. K2 has 12 F (4 at 2.89, 4 at 2.93 and 4 at 3.07 Å) [KF₁₂ cuboctahedron]. K3 has 7 F at 2.48 to 2.79 Å [distorted KF₇ pentagonal bipyramid]. K4 has 11 F at 2.70 to 3.31 Å. Al1 and Al2 have 6 F at 1.79 to 1.84 Å [AlF₆ octahedron]. F1 and F4 have 1 Al at 1.79 to 1.80 Å and 5 K (1 at 2.48 to 2.49 and 4 at 2.95 to 3.26 Å). F2 has 1 Al at 1.84 Å and 5 K (1 at 2.79, 2 at 2.85 and 2 at 2.89 Å). F3 and F5 have 1 Al at 1.80 to 1.84 Å and 5 K (3 at 2.45 to 2.73 and 2 at 3.20 to 3.31 Å). F6 has 1 Al at 1.84 Å and 4 K (3 at 2.70 and 1 at 2.75 Å). F7 has 1 Al at 1.83 Å and 5 K (1 at 2.52 and 4 at 2.83 to 3.13 Å). The shortest K–Al distance is 3.45 Å and K–K 3.51 Å.", "Formation energy: −3.178 eV per atom, from bcc K (space group Im-3m), fcc Al (space group Fm-3m) and F₂ molecules.", "Magnetism: no moments survive from a start with parallel spins.", "Band gap (PBEsol): 6.59 eV, direct, at Γ."]}, "run_times": {"this_calculation": ["The learned potential PET-MAD, first guess at the structure, which DFT may not use (50 atoms): 13 s on 4 vCPUs (Intel Xeon).", "PBEsol single point, 2 runs (50 atoms): 10 s (48 k-points) and 11 s (3×3×3 k-mesh, spin-polarised) on 16 vCPUs (AMD EPYC).", "PBEsol relaxation (50 atoms, 3×3×3 k-mesh, 6 steps): 17 s on 16 vCPUs (Intel Xeon).", "PBEsol single point with band energies, 2 runs (50 atoms, 3×3×3 k-mesh): 13 s (bands at 12 k-points) and 29 s (bands at 26 k-points) on 16 vCPUs (AMD EPYC).", "Together these used 22 vCPU-minutes."]}}